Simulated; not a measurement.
{"film": "amorphous In–Zn oxide (In:Zn = 2:1)", "defect": "an added O₂ molecule", "series": "O₂ molecules in amorphous In–Zn oxide (In:Zn = 2:1), from site to site", "method": "Plane-wave PAW DFT in our DFT code, at the one k-point (¼, ¼, ¼) and at the film's own fixed lattice. r²SCAN found the structures, with the middle of a smooth cutoff at 330 eV in the searches and then at 540 eV. HSE06, DD-PBE0 and HISS are single points at those structures, at 510 eV. DD-PBE0 has 1/ε∞ = 0.246 of exact exchange, by the film's calculated ε∞, and HISS is a double range-separated hybrid. An even number of electrons was relaxed without spin, and then tested for a lower magnetic state in r²SCAN, but not in the hybrids. \"HSE06, relaxed\" is no single point, but has each structure converged again in HSE06. At each charge DFT relaxed starting structures about the site. Where a first round of those gave a form of the wanted sort, with an even number of electrons, a learned potential proposed more. The lowest form of that sort was taken, which needn't be the lowest in the cell. Where hops were searched, it then settled, step by step, into any lower minimum that it reaches with its charge kept, either over less than 0.2 eV or, if that minimum is no hop away, by a way no higher than its lowest hop. The film wasn't annealed about it. The two added O stay bonded: as a molecule at 0, a superoxide at −1 and a peroxide at −2. Unlike other even forms, the molecule was relaxed with spin, as a triplet, and has to keep at least 1.4 of its spin of 2 on its own atoms. Two separate added O may lie lower, and so may the charge −4, as two oxide ions. The first starts lay within about 3.5 Å of the chosen O, and were followed wherever they relaxed to. No dispersion correction was added, which would lower a molecule's energy in the film. Its turning and rattling are treated as harmonic vibrations, which is crude in a wide void. A formation energy has the Fermi level at the same method's conduction edge, counts O from ½O₂ at rest, and has Kumagai and Oba's correction for a charge's images. A level (q/q′) is the Fermi level at which those charges' lowest forms tie. Unless they say otherwise, levels are counted from the same method's conduction edge in the perfect cell, with its atoms at rest, so a positive one is in the band. The valence edge is that cell's highest filled level, and a level under it means that the holes would rather be in the band. Two charges' forms may lie at different places, and what is calculated from both then includes the energy of that move. The edges are from a 2×2×2 mesh through Γ. Electrons that spread over more than a quarter of the atoms are the band's, and give no value. Atoms' charges and spins, lengths and harmonic wavenumbers are r²SCAN's, the last with all but the defect's own atoms held. A free energy adds the ideal gases, those atoms' modes and an O₂'s spin states, less the chosen O's three modes for each O of the film that those atoms include or replace, and no other change in the film's vibrations or edges. To see whether the glass itself had relaxed, each of r²SCAN's forms was undone and relaxed, which can miss a gain. A form one hop away wasn't, and may include one. It's the end of a hop that was recorded, and others may end lower. In, Ga and Zn count as bonded to O, F or N within 2.65, 2.35 and 2.5 Å, and to Cl within 0.35 more. Two anions are bonded within 2.1 Å, or 2.3 with Cl. A metal's count of O leaves out an added O₂. Its bond to O is broken or made if it passes that length by 0.15 Å on both sides. Coordinates are in Å from the middle of the defect's anions, or from the O that has most of a lone hole, as are a form's distances to the chosen site and to other forms. The film's change leaves out any atom that is added or taken out, with its bonds.", "film's_making": "The film is modelled by 8 cubic, periodic and stoichiometric cells of 168 atoms, with no surface and no hydrogen of their own. A learned potential cooled each from a melt, at 30 K/ps from 1,900 to 700 K, at no pressure. Most compositions were cooled more slowly, but those like this one then tend to crystallise. r²SCAN relaxed the cells to zero pressure, though a cube keeps a shear stress of about 1 GPa, and aged them: it put a vacancy (neutral, and +2) or a proton at each O, or a hydride beside each metal atom, relaxed, undid that and relaxed again, and kept any form that was over 0.04 eV lower with no O–O or metal–metal bond. A wider search can still find lower ones. A sputtered or ALD film isn't made so, and its structure may differ.", "known_errors": "At 30 sites of ten such defects in three compositions, r²SCAN's search was repeated with up to twice the starts and other random shakes. Of their 55 forms, 51 kept their energy within 0.05 eV. The other four differed by 0.3 to 0.5 eV (20 to 35% of r²SCAN's mean gap), two each way, so a search can miss a lower form. In cells four times as large, relaxed again in r²SCAN at the lower cutoff and with no new search, 55 formation energies moved by 0.13 eV, and 39 levels by 0.12 (root mean squares; both about 9% of that gap). Those of charged added O, of two holes and of two trapped electrons moved by up to 0.5. At the same structures, 16 r²SCAN levels differed in VASP by 0.04 eV, and 47 formation energies by 0.08 (root mean squares; 3 and 6% of that gap). From each method's conduction edge, 27 two-electron levels of added O, and of N, F or Cl in an O's place, lay on average 0.60 eV higher in r²SCAN than in the RPA with G₀W₀'s edge, and 0.42 higher in HSE06 (20 and 14% of G₀W₀'s gap). DD-PBE0's and HISS's differed from the RPA's by 2 and 4% of it (root mean squares).", "lab_check": "No energy or level of this defect in an amorphous film was compared with a measurement, so those and their trends with composition are unchecked. We found no sound measured energy of a peroxide of In, Ga or Zn. In crystals, the enthalpies of making Li₂O₂, SrO₂ and BaO₂ from their metals' oxides and O₂ were compared with measured ones, at 298 K and with r²SCAN's harmonic modes. HSE06's were too high by 0.29 eV for each added O (a root mean square; 49% of their size), which misses our bar of 0.2 eV, DD-PBE0's by 49%, HISS's by 41% and r²SCAN's by 27%. HSE06's changes between metals were off by 17% of the measured changes, within our bar of 50%. HSE06's gap of amorphous InGaZnO₄ is 21% under measured ones, and DD-PBE0's and HISS's are 8 to 9% over.", "cell": {"atoms": "In48 Zn24 O96", "side_Å": 13.03, "film's_density_g/cm³": 6.48}, "site": "cell 3, site 95, an O that was chosen beside its cell's widest void", "cell's_gap_eV": {"r²SCAN": 0.89, "HSE06": 1.87, "DD-PBE0": 2.52, "HISS": 2.75, "HSE06, relaxed": 1.94}, "calculated_static_permittivity_in_the_correction": 14.2, "charges": [{"charge": "0", "starting_structures": "28, of which 5 shared their charge with a band, or had another spin on the molecule", "it_is": "a triplet O₂ molecule", "bonds": ["O–O at 1.222 Å"], "its_anions": [{"atom": "O", "its_metals_(and_how_many_O_each_has)": "Zn at 2.33 Å (4 O)", "Bader_charge_e": -0.12, "spin": 0.85}, {"atom": "O", "its_metals_(and_how_many_O_each_has)": "Zn at 2.35 Å (4 O)", "Bader_charge_e": -0.1, "spin": 0.85}], "from_the_chosen_site_Å": 2.33, "film's_change": {"furthest_move": "O by 0.25 Å"}, "its_own_atoms'_wavenumbers_cm⁻¹": [1438, 235, 210, 185, 148, 101], "formation_energy_eV": {"r²SCAN": 0.77, "HSE06": 1.32, "DD-PBE0": 1.31, "HISS": 1.25, "HSE06, relaxed": 1.26}, "to_add_for_a_free_energy_eV": {"against": "0.2 bar of O₂", "100 °C": 0.64, "250 °C": 0.88}}, {"charge": "−1", "starting_structures": "14, of which 1 shared their charge with a band, or had another spin on the molecule", "it_is": "a superoxide ion", "bonds": ["O–O at 1.327 Å"], "its_anions": [{"atom": "O", "its_metals_(and_how_many_O_each_has)": "In at 2.51 Å (5 O)", "Bader_charge_e": -0.36, "spin": 0.52}, {"atom": "O", "its_metals_(and_how_many_O_each_has)": "In at 2.38 Å (4 O), In at 2.42 Å (5 O), Zn at 2.43 Å (3 O)", "Bader_charge_e": -0.5, "spin": 0.33}], "from_the_chosen_site_Å": 3.35, "film's_change": {"furthest_move": "O by 1.87 Å", "move_over_0.5_Å": "1 O, 1 In and 1 Zn", "bonds_broken": "2 In–O and 1 Zn–O", "bonds_made": "2 In–O and 2 Zn–O"}, "atoms_within_3.5_Å_xyz": "O -0.58 0.14 -0.29; O 0.58 -0.14 0.29; In 2.30 1.51 -0.15; O -1.38 1.47 1.90; O 1.25 1.32 -2.12; Zn 0.64 -0.61 2.67; In 2.10 -1.93 -0.08; In -2.10 2.14 -0.15; O -1.29 -1.10 -2.67; In -0.62 0.90 -2.98; O -2.04 -2.48 -0.32; O -0.94 -1.68 2.64; O 3.12 -0.36 -0.94; O 1.31 2.79 1.16; O 2.19 -1.47 2.01; In -2.93 -0.83 -1.32; In -2.54 -0.37 2.17; O -3.38 0.41 0.35; O 1.58 -2.31 -2.09", "its_own_atoms'_wavenumbers_cm⁻¹": [1112, 330, 261, 223, 196, 182], "formation_energy_eV": {"r²SCAN": 0.13, "HSE06": 0.47, "DD-PBE0": 0.16, "HISS": -0.08, "HSE06, relaxed": 0.42}, "of_which_the_images'_correction_in_r²SCAN_eV": 0.03, "to_add_for_a_free_energy_eV": {"against": "0.2 bar of O₂", "100 °C": 0.69}}, {"charge": "−2", "starting_structures": "40", "it_is": "a peroxide ion", "bonds": ["O–O at 1.478 Å"], "its_anions": [{"atom": "O", "its_metals_(and_how_many_O_each_has)": "In at 2.26 Å (5 O), In at 2.35 Å (5 O)", "Bader_charge_e": -0.7}, {"atom": "O", "its_metals_(and_how_many_O_each_has)": "Zn at 2.10 Å (3 O), In at 2.32 Å (4 O), In at 2.35 Å (5 O)", "Bader_charge_e": -0.73}], "from_the_chosen_site_Å": 3.3, "film's_change": {"furthest_move": "O by 1.84 Å", "move_over_0.5_Å": "1 O, 1 In and 1 Zn", "bonds_broken": "2 In–O and 1 Zn–O", "bonds_made": "2 In–O and 2 Zn–O"}, "its_own_atoms'_wavenumbers_cm⁻¹": [837, 431, 362, 327, 289, 242], "formation_energy_eV": {"r²SCAN": -0.3, "HSE06": -0.11, "DD-PBE0": -0.7, "HISS": -1.09, "HSE06, relaxed": -0.18}, "of_which_the_images'_correction_in_r²SCAN_eV": 0.27, "to_add_for_a_free_energy_eV": {"against": "0.2 bar of O₂", "100 °C": 0.75}}], "between_the_charges'_forms_in_r²SCAN_Å": {"0 and −1": 5.2, "0 and −2": 5.2, "−1 and −2": 0.1}, "levels_from_the_conduction_edge_eV": {"(0/−2)": {"r²SCAN": -0.54, "HSE06": -0.71, "DD-PBE0": -1.0, "HISS": -1.17, "HSE06, relaxed": -0.72}, "(0/−1)": {"r²SCAN": -0.64, "HSE06": -0.85, "DD-PBE0": -1.15, "HISS": -1.33, "HSE06, relaxed": -0.84}, "(−1/−2)": {"r²SCAN": -0.43, "HSE06": -0.57, "DD-PBE0": -0.86, "HISS": -1.01, "HSE06, relaxed": -0.6}}, "correlation_energy_U,_the_second_electron's_level_less_the_first's_eV": {"r²SCAN": 0.21, "HSE06": 0.28, "DD-PBE0": 0.28, "HISS": 0.32, "HSE06, relaxed": 0.24}, "stablest_of_these_charges_at_the_conduction_edge,_before_any_hop": {"r²SCAN": "−2", "HSE06": "−2", "DD-PBE0": "−2", "HISS": "−2", "HSE06, relaxed": "−2"}, "those_methods_agree_on_it": true, "notes": ["At charge −1, the film doesn't go back once the defect is undone, but in r²SCAN stays 0.10 eV over where it began.", "At charge −2, the film doesn't go back once the defect is undone, but in r²SCAN stays 0.06 eV over where it began."], "note_on_the_runs": "A run of rough relaxations has up to four, with the time of all and the steps of the longest.", "run_times": ["rough r²SCAN relaxations of a search, in our DFT code, 7 runs (170 atoms): 433 to 2,551 s each on 8 vCPUs (AMD EPYC, Intel Xeon).", "rough r²SCAN relaxations of a search, in our DFT code, 30 runs (168 to 170 atoms): 55 to 2,805 s each on 4 vCPUs (AMD EPYC, Intel Xeon).", "relaxations with a learned potential, and not DFT, 2 runs (170 atoms): 9 to 10 s each on one shared H100.", "r²SCAN relaxation and single point, in our DFT code (170 atoms): 583 s on 16 vCPUs (AMD EPYC).", "single points in HSE06, DD-PBE0, HISS, with the search for lower states, in our DFT code, 3 runs (170 atoms): 45 to 294 s each on one H100.", "HSE06 relaxation and single point, in our DFT code, 3 runs (170 atoms): 28 to 104 s each on one H100.", "r²SCAN force constants by finite differences, in our DFT code, 4 runs (168 to 170 atoms): 247 to 1,335 s each on 8 vCPUs (AMD EPYC).", "r²SCAN relaxation and single point, in our DFT code, 5 runs (168 to 170 atoms): 217 to 1,284 s each on 8 vCPUs (AMD EPYC, Intel Xeon).", "the molecule O₂ in each method, in our DFT code (2 atoms): 246 s on 8 vCPUs (AMD EPYC).", "single points in HSE06, DD-PBE0, HISS, with the search for lower states, in our DFT code (168 atoms): 38 s on one H200.", "HSE06 relaxation and single point, in our DFT code (168 atoms): 24 s on one H200.", "single points in r²SCAN, HSE06, DD-PBE0, HISS, with the search for lower states, in our DFT code (168 atoms): 136 s on one H200.", "single points in HSE06, with the search for lower states, in our DFT code (168 atoms): 44 s on one H200."]}